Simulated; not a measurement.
{"formula": "Fe4OF7", "space_group": "Cm", "property": "band gap", "method": {"name": "HSE06, without phonons or spin–orbit coupling", "program": "dft", "known_error": "In our tests on 44 magnetic insulators of 3d metals, HSE06 missed the measured gap, mostly an edge of absorption, by 0.7 eV on average, and was usually too wide."}, "notes": ["The least direct gap is taken within one spin.", "Coordinates of k are in the reciprocal axes of the conventional cell.", "The remaining notes are on the crystal's structure and ground state.", "r²SCAN+U can choose the wrong magnetic order, or give one to a crystal that really has none."], "structure": {"cell": {"a": 9.497, "b": 6.361, "c": 10.515, "beta": 114.6}, "sites": [["Fe", "2a", 0, 0, 0], ["Fe", "2a", 0.2376, 0, 0.5123], ["Fe", "2a", 0.4843, 0, 0.0168], ["Fe", "2a", 0.7475, 0, 0.4999], ["Fe", "4b", 0.1122, 0.2429, 0.7695], ["Fe", "4b", 0.3621, 0.2621, 0.2681], ["O", "2a", 0.0723, 0, 0.8645], ["O", "2a", 0.8169, 0, 0.3616], ["F", "2a", 0.1704, 0, 0.6627], ["F", "2a", 0.3087, 0, 0.3628], ["F", "2a", 0.4109, 0, 0.1703], ["F", "2a", 0.5533, 0, 0.8633], ["F", "2a", 0.6591, 0, 0.6654], ["F", "2a", 0.9252, 0, 0.1574], ["F", "4b", 0.095, 0.2694, 0.4203], ["F", "4b", 0.1333, 0.24, 0.1085], ["F", "4b", 0.3461, 0.2678, 0.9208], ["F", "4b", 0.3805, 0.2655, 0.6093]], "relaxed_in": "r²SCAN+U (U = 2.5 eV on Fe)", "starting_structure": "a calculated one from the Alexandria database"}, "values": {"band_gap_eV": 1.74, "gap_type": "between opposite spins", "valence_top_at": "Γ", "conduction_bottom_at": "Γ", "least_direct_gap_eV": 2.15, "least_direct_gap_at": "zone-boundary point k = (0.5, 0.5, 0)", "sizes_of_the_largest_moments_within_atomic_spheres_μB": {"Fe": 3.9, "O": 0.13}}, "ground_state": {"method": "r²SCAN+U", "program": "dft", "energy_above_hull_meV_per_atom": 32, "band_gap_eV": 1.11, "magnetic_order": "ferrimagnetic"}, "notes_on_the_results": {"notes": ["The valence top is in the majority spin, and the conduction bottom in the other."]}, "run_times": {"this_property": ["HSE06 single point with band energies (24 atoms, 30 k-points, bands at 5 k-points, spin-polarised): 1.9 min on 16 vCPUs (AMD EPYC)."]}}